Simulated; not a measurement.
{"formula": "Ag2CuBr6", "space_group": "P2_1/c", "property": "relaxed structure and formation energy", "method": {"name": "r²SCAN+rVV10", "program": "dft"}, "notes": ["A learned potential took the relaxation's first steps, and DFT finished it. No distortion of lower symmetry was looked for, except any that an order of spins or orbitals brings, so the crystal may be unstable against one.", "The hull is built from a list of measured and predicted phases of these elements, in the same method. Most of those were relaxed by a learned potential and then loosely by DFT, which in a few left the potential's cell as it was.", "In our tests the cohesive energies of 22 transition metals missed by 0.4 eV per atom on average, and a compound carries its elements' errors in proportion.", "A label such as Br1 counts that element's sites, in the structure's order.", "The formation energy is relative to fcc Ag, fcc Cu and solid Br₂.", "Our list of phases has no other structure of this formula, so none was compared.", "r²SCAN binds monovalent Cu in halides too weakly against divalent Cu and the metal, by 0.3 to 0.5 eV for each Cu atom in our tests against measurement. So it makes the real CuCl, CuBr and CuI unstable, and halides with less Cu too stable.", "Without a U, r²SCAN+rVV10 can turn an insulating oxide or halide with moments into a metal.", "r²SCAN+rVV10 can give a metal moments that are too large, or that the real one lacks, and can choose the wrong order."], "caution": "Some of these results are doubtful; see the notes after them.", "values": {"formation_energy_eV_per_atom": -0.329, "energy_above_hull_meV_per_atom": 18, "cohesive_energy_eV_per_atom": 2.48, "band_gap_eV": 0.0, "states_at_fermi_level_per_eV_per_atom": 0.16, "unenhanced_sommerfeld_coefficient_mJ_per_K2_per_mol_of_atoms": 0.37, "density_g_per_cm3": 5.26, "volume_Å3_per_atom": 26.6, "magnetic_order": "antiferromagnetic", "kind_of_order_is_decided_in_this_method": true, "net_moment_μB_per_formula_unit": 0.0, "dimensions_of_bonding": 3, "is_polar": false, "nearest_neighbours_Å": {"Cu–Br": 2.4, "Ag–Br": 2.56}, "neighbours": {"Ag": "5 Br (4 at 2.56 to 2.61 and 1 at 3.15 Å) [AgBr₅ square pyramid]", "Cu": "6 Br (2 at 2.40, 2 at 2.41 and 2 at 3.16 Å)", "Br1": "1 Cu at 2.41 Å and 1 Ag at 2.58 Å (Cu–Br–Ag 93°)", "Br2": "1 Cu at 2.40 Å and 2 Ag at 2.61 and 3.15 Å", "Br3": "2 Ag at 2.56 and 2.58 Å (144° apart) and 1 Cu at 3.16 Å"}, "shortest_distances_of_other_pairs_Å": {"Ag–Cu": 3.63}, "lowest_mixture_of_other_formulas": [{"formula": "Ag3Br4", "space_group": "C2/m", "share_of_atoms": 0.518, "formation_energy_eV_per_atom": -0.397, "structure_is_by_analogy": true}, {"formula": "CuBr2", "space_group": "C2/m", "share_of_atoms": 0.333, "formation_energy_eV_per_atom": -0.422, "structure_is_from": "the Materials Project"}, {"formula": "Br2", "share_of_atoms": 0.148}], "energy_above_that_mixture_meV_per_atom": 18}, "structure": {"cell": {"a": 6.441, "b": 6.845, "c": 11.979, "beta": 114.95}, "sites": [["Ag", "4e", 0.3363, 0.1365, 0.8342], ["Cu", "2a", 0, 0, 0], ["Br", "4e", 0.0997, 0.1955, 0.4346], ["Br", "4e", 0.2227, 0.6792, 0.4165], ["Br", "4e", 0.4193, 0.0348, 0.2604]], "relaxed_in": "r²SCAN+rVV10", "before_relaxation": {"source": "a calculated one from the Alexandria database", "space_group": "P2_1/c", "cell": {"a": 6.841, "b": 7.107, "c": 12.376, "beta": 106.6}, "sites": [["Ag", "4e", 0.3568, 0.1411, 0.8386], ["Cu", "2a", 0, 0, 0], ["Br", "4e", 0.1051, 0.2088, 0.4394], ["Br", "4e", 0.2288, 0.6684, 0.42], ["Br", "4e", 0.4171, 0.0249, 0.269]]}}, "notes_on_the_results": {"notes": ["The states at the Fermi level are averaged over about 0.1 eV. Its bands overlap so little that this average may be what gives it most of them, so they and the Sommerfeld coefficient are only rough.", "Through its 5 Br, Ag shares edges with 1 Ag and 2 Cu, and corners with 2 Ag (Ag–Br–Ag 144°) and 1 Cu. Through its 6 Br, Cu shares edges with 4 Ag, and corners with 2 Ag.", "The crystal's strongest bonds, judged by their lengths, formed layers before its relaxation, and now form a three-dimensional network. A bond that joins them, Ag–Br, has shortened from 3.49 to 3.15 Å.", "Any gap is under 0.05 eV, as the valence and conduction bands touch or nearly do. They are at most 0.01 eV apart."], "on_the_method": {"known_error": "On compounds with a large volume per atom in our tests, it missed measured formation enthalpies by 0.06 eV per atom and volumes by 1.7% on average. Its competing phases and elements may have used any of our builds. Put on one zero, their energies agreed within 0.13 meV per atom in nine of ten, but about one magnetic run in fifty ended in another state."}}, "run_times": {"relaxation_and_ground_state": ["The learned potential PET-MAD, first guess at the structure, which DFT may not use (18 atoms): 14 s on 4 vCPUs (AMD EPYC).", "r²SCAN+rVV10 single point, 23 runs: from 4 s (18 atoms, 60 k-points, light settings) to 40 s (18 atoms, 60 k-points, spin-polarised, light settings) on 16 vCPUs, summing to 5.8 min.", "r²SCAN+rVV10 relaxation, 5 runs (spin-polarised): from 28 s (18 atoms, 192 k-points, 2 steps) to 1.8 min (36 atoms, 108 k-points, 4 steps) on 16 vCPUs, summing to 5.5 min.", "r²SCAN+rVV10 single point with band energies, 3 runs (36 atoms, 108 k-points, spin-polarised): from 3.2 min (bands at 30 k-points) to 5.7 min (bands at 171 k-points) on 16 vCPUs (Intel Xeon), summing to 14 min.", "Together these used 6.8 vCPU-hours."]}}